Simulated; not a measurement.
{"formula": "O2F", "space_group": "Cm", "property": "effective masses", "method": {"name": "r²SCAN+rVV10 without spin–orbit coupling or phonons, as the bare bands' conductivity masses, averaged over each edge's carriers at 300 K", "program": "The DFT code and BoltzTraP2 26.3.1"}, "notes": ["A carrier's mass is the harmonic mean over directions.", "The distance to the next band is the least at one k-point, among the states within 0.1 eV of the edge.", "The moments are held in their order, which a real crystal may have lost at 300 K. Another order, even of nearly the same energy, can halve or double a heavy mass.", "Values are capped at 50 mₑ. A heavier mass is only rough, and the interpolation's noise can make it far too light.", "The remaining notes are on the crystal's structure and ground state.", "Where the moments lie on non-metals, the gap in r²SCAN+rVV10 can be far narrower than a hybrid functional's.", "r²SCAN+rVV10 can choose the wrong magnetic order, or give one to a crystal that really has none."], "caution": "Some of these results are doubtful; see the notes after them.", "structure": {"cell": {"a": 4.953, "b": 4.985, "c": 3.417, "beta": 111.38}, "sites": [["O", "2a", 0, 0, 0], ["O", "2a", 0.2096, 0, 0.9176], ["F", "2a", 0.5204, 0, 0.3638]], "relaxed_in": "r²SCAN+rVV10", "starting_structure": "a calculated one from the Alexandria database"}, "values": {"electron_mass_mₑ": 2.1, "electron_masses_by_direction_mₑ": {"at 5° from [101]": 0.77, "at 17° from [10−1]": 6.2, "along b": "over 50"}, "electron_density_of_states_mass_mₑ": 6.5, "effective_density_of_conduction_states_at_300_K_per_cm3": 4.2e+20, "distance_to_the_next_conduction_band_of_its_spin_eV": 0.39, "hole_mass_mₑ": 11, "hole_masses_by_direction_mₑ": {"at 17° from the normal to the bc plane": 4.8, "along b": 25, "at 17° from c": 29}, "hole_density_of_states_mass_mₑ": 20, "effective_density_of_valence_states_at_300_K_per_cm3": 2.2e+21, "distance_to_the_next_valence_band_of_its_spin_eV": 1.16}, "ground_state": {"method": "r²SCAN+rVV10", "program": "dft", "energy_above_hull_meV_per_atom": 4, "magnetic_order": "antiferromagnetic"}, "notes_on_the_results": {"notes": ["Electrons: 0.77 mₑ at 5° from [101], 6.22 at 17° from [10−1] and 1200 along b, with a harmonic mean of 2.06. Their density-of-states mass, with all bands and valleys, is 6.49 mₑ. At the edge's own wavevector, the next band of its spin lies 0.40 eV higher. Among the states within 0.1 eV of the edge, that vertical distance falls to about 0.39 eV.", "The gap of these bands, 1.66 eV, is well under HSE06's, 3.72, so their edges may be other states than the real ones, or have other shapes.", "The magnetic cell is twice as large as the crystal's primitive cell. That folds the bands, so the next band can be the same one, brought from another wavevector.", "The remaining notes are on the crystal's structure and ground state.", "The crystal's relaxation began in space group P1 with 6 atoms in the primitive cell, and ended within 0.03 Å of the higher symmetry of space group Cm."], "on_the_method": {"known_error": "We have no test on magnets or on crystals of molecules or on bands as narrow as its holes', whose masses depend strongly on the functional, and whose real carriers often hop as small polarons."}}, "run_times": {"this_property": ["r²SCAN+rVV10 single point with band energies, 5 runs (6 atoms, 480 k-points, spin-polarised): from 16 s (bands at 326 k-points) to 20 s (bands at 320 k-points) on 16 vCPUs (Intel Xeon), summing to 89 s.", "BoltzTraP2, band interpolation and Boltzmann transport (6 atoms, 6 bands, 871 irreducible k-points): 25 s on 4 vCPUs (Intel Xeon).", "Together these used 25 vCPU-minutes."]}}